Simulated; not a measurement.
{"formula": "WO2", "space_group": "P4_2/mnm", "property": "a calculation that gave no result", "of": {"calculation": "magnetocrystalline anisotropy", "settings": {"functional": "r2SCAN", "self-consistent": false}}, "method": {"name": "magnetocrystalline anisotropy, for the crystal as relaxed in r²SCAN+U (U = 3 eV on W)", "program": "dft"}, "notes": ["The remaining notes are on the crystal's structure and ground state.", "The magnetic orders were compared without spin–orbit coupling, which is strong on W, and can change which is lowest.", "r²SCAN+U can choose the wrong magnetic order, or give one to a crystal that really has none."], "caution": "The crystal's structure or ground state is in some doubt; see the notes after the results.", "structure": {"cell": {"a": 4.649, "c": 3.243}, "sites": [["W", "2a", 0, 0, 0], ["O", "4f", 0.3038, 0.3038, 0]], "relaxed_in": "r²SCAN+U (U = 3 eV on W)", "starting_structure": "a calculated one from the Materials Project"}, "ground_state": {"method": "r²SCAN+U", "program": "dft", "energy_above_hull_meV_per_atom": 0, "magnetic_order": "ferromagnetic"}, "notes_on_the_results": {"notes": ["The anisotropy is not settled, since the spins' response to spin–orbit coupling could not be solved.", "The remaining notes are on the crystal's structure and ground state.", "Two compounds that might be among its lowest competing phases, W₈O₂₁ (from the Materials Project, space group Pbam, with 116 atoms in its primitive cell) and W₂₅O₇₃ (from the Materials Project, space group P2/c, with 196 atoms in its primitive cell), went uncalculated, so the energy above the hull may be too low.", "The lowest calculated mixture of competing phases rests on the fitted energy of W, with which that metal's compounds are usually off by 0.1 eV for each of its atoms, and seldom by over 0.3. Alloys and other metal-rich compounds of W are left out in r²SCAN+U, and one of them might lower the mixture.", "The crystal comes out as a metal with its U, which suits insulators: a U favours moments, and an order of charges or orbitals that would open a gap can be missed.", "A U works against bonds between atoms of Mo or W, and favours moments in their place: in our tests with r²SCAN, it removed the pairs of MoO₂'s measured structure, and took the real La₂Mo₂O₇ from 9 to 67 meV per atom above the hull. Here such atoms have moments and lie near enough to bond, so those moments, the structure and any gap may be false, and the crystal may seem more stable than it is."]}, "run_times": {"this_calculation": ["r²SCAN single point with force-theorem magnetic anisotropy, stopped by an error (6 atoms, 512 k-points, spin-polarised): 5 s on 16 vCPUs (AMD EPYC)."]}}